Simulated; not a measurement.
{"formula": "Y2CoF8", "space_group": "C2/m", "property": "dielectric response", "method": {"name": "r²SCAN+U (U = 2.3 eV on Co) finite displacements for the vibrations and the Born charges, by forces and Berry phases, and HSE06 perturbation theory for the electronic permittivity, at 0 K, in its magnetic order", "program": "dft", "known_error": "In our tests of this method on magnetic insulators in which HSE06 gave a value, most of them with a U, the electronic permittivity was typically 5% from the measured one (12 crystals, whose mean errors reached 10%), and the static one typically 7% (15, many measured at room temperature, whose mean errors reached 21%)."}, "notes": ["Perturbation theory here doesn't take r²SCAN with spin, so the electronic permittivity is HSE06's, on the same structure.", "The indices and the reflectance, at normal incidence, hold well below the gap and above the vibrations, and the polarisability is by Clausius and Mossotti's relation. A single permittivity is a mean over directions, and the single index and the reflectance follow from the mean electronic permittivity. The principal indices are listed lowest first, and the birefringence is their spread.", "Tensors have x along a and y in the plane of a and b, and a Born tensor is that of the atom at its site's listed position, with a row for each direction of the field. An element's sites are numbered in the structure's order.", "The listed frequencies are harmonic, at Γ and transverse, with each degenerate set given once. Stability away from Γ wasn't calculated.", "The remaining notes are on the crystal's structure and ground state.", "In our tests on five chlorides and bromides, the gap in r²SCAN with a U was up to 1.5 eV too narrow. We have tested no fluoride, whose gap may be several eV too narrow.", "r²SCAN+U can choose the wrong magnetic order, or give one to a crystal that really has none."], "caution": "The crystal's structure or ground state is in some doubt; see the notes after the results.", "values": {"static_permittivity": 8.28, "electronic_permittivity": 2.31, "ionic_permittivity": 5.98, "refractive_index": 1.52, "principal_refractive_indices": [1.498, 1.515, 1.545], "birefringence": 0.047, "reflectance_below_the_gap": 0.043, "electronic_polarisability_Å3_per_formula_unit": 10.5, "static_permittivity_tensor": [[6.94, 0, -0.55], [0, 8.63, 0], [-0.55, 0, 9.28]], "electronic_permittivity_tensor": [[2.39, 0, 0], [0, 2.3, 0], [0, 0, 2.24]], "born_charges_e": [{"site": "Y", "mean": 3.7, "tensor": [[3.92, 0, 0], [0, 3.8, 0], [-0.08, 0, 3.38]]}, {"site": "Co", "mean": 2.29, "tensor": [[2.61, 0, -0.11], [0, 2.03, 0], [0.03, 0, 2.23]]}, {"site": "F1", "mean": -1.19, "tensor": [[-1.92, 0, 0.49], [0, -0.71, 0], [0.56, 0, -0.96]]}, {"site": "F2", "mean": -1.23, "tensor": [[-1.53, 0, 0.1], [0, -0.71, 0], [0.12, 0, -1.46]]}, {"site": "F3", "mean": -1.21, "tensor": [[-0.89, -0.06, -0.27], [-0.02, -1.7, -0.15], [-0.31, -0.1, -1.04]]}], "infrared_active_frequencies_cm-1": [110, 150, 163, 183, 218, 221, 238, 254, 280, 281, 293, 343, 377, 447, 558], "permittivity_that_each_adds": [0.29, 1.06, 1.0, 0.83, 0.11, 0.38, 0.06, 0.61, 0.08, 0.0, 0.53, 0.14, 0.57, 0.1, 0.2], "other_optical_frequencies_cm-1": [106, 122, 128, 128, 183, 218, 248, 257, 294, 307, 336, 343, 411, 446, 579], "highest_polar_longitudinal_frequency_cm-1": 653}, "structure": {"cell": {"a": 9.498, "b": 7.041, "c": 4.569, "beta": 108.36}, "sites": [["Y", "4i", 0.3248, 0, 0.6161], ["Co", "2a", 0, 0, 0], ["F", "4i", 0.1326, 0, 0.7529], ["F", "4i", 0.4213, 0, 0.2024], ["F", "8j", 0.1504, 0.1927, 0.2656]], "relaxed_in": "r²SCAN+U (U = 2.3 eV on Co)", "starting_structure": "a calculated one from the Alexandria database"}, "ground_state": {"method": "r²SCAN+U", "program": "dft", "energy_above_hull_meV_per_atom": 52, "magnetic_order": "ferromagnetic", "kind_of_order_is_decided_in_this_method": false}, "notes_on_the_results": {"notes": ["Of the 5.98 that the ions add to the mean permittivity, 1.06 comes from the vibration at 150 cm⁻¹ (kinetic energy 73% F and 25% Y), 1.00 from that at 163 cm⁻¹ (65% F and 32% Co) and 0.83 from that at 183 cm⁻¹ (87% F and 11% Co). The lowest vibration that adds 0.1 or more is at 110 cm⁻¹ (88% F), and adds 0.29. The polar vibrations' mean frequency, weighted by what each adds and taken over inverse squares, is 189 cm⁻¹.", "The lowest optical vibration's kinetic energy is 86% F and 14% Y, and the highest one's 96% F.", "The structure's symmetry forbids piezoelectricity.", "For comparison, the crystal was relaxed again and calculated wholly in PBEsol, with a U of 3.32 eV on Co. Its volume there is 0.7% smaller. Its gap on the k-mesh is then 3.24 eV. That gives a mean electronic permittivity of 2.56 and a static one of 9.09, with the lowest vibration at 100 cm⁻¹. That relaxation, and any run in PBEsol with phonons or Berry phases, count in this record's times, but not in its values.", "The remaining notes are on the crystal's structure and ground state.", "The magnetic order is undecided, since the lowest states are too close to rank with confidence.", "The gap depends on the order: in r²SCAN+U and on the same k-points, another state, with opposed spins and no net moment, has a gap that is 0.06 eV wider."]}, "run_times": {"this_property": ["r²SCAN+U finite-difference Γ-point phonons with their ground state (11 atoms, 75 k-points, spin-polarised): 2.2 min on 16 vCPUs (Intel Xeon).", "r²SCAN+U single point with Berry-phase polarisation, 21 runs (11 atoms, 80 k-points, spin-polarised): 19 to 78 s each on 4 vCPUs (Intel Xeon), summing to 17 min.", "HSE06 single point (11 atoms, 24 k-points, spin-polarised): 38 s on 16 vCPUs (Intel Xeon).", "HSE06 DFPT permittivity and Born charges with their ground state (11 atoms, 24 k-points, further k-points of its own for the field's response, spin-polarised): 3.0 min on 16 vCPUs (Intel Xeon).", "PBEsol+U single point, 5 runs (11 atoms, spin-polarised): from 7 s (32 k-points, light settings) to 22 s (256 k-points) on 4 vCPUs (AMD EPYC), summing to 55 s.", "PBEsol+U search for the lowest filling of the orbitals, 2 runs (11 atoms, 24 k-points, spin-polarised, light settings): 6 to 22 s each on 4 vCPUs (AMD EPYC).", "PBEsol+U relaxation (11 atoms, 75 k-points, spin-polarised, 5 steps): 8 s on 16 vCPUs (AMD EPYC).", "PBEsol+U single point with band energies, 2 runs (11 atoms, 256 k-points, spin-polarised): 9 s (bands at 36 k-points) and 13 s (bands at 133 k-points) on 16 vCPUs (AMD EPYC).", "PBEsol+U DFPT Γ-point phonons, permittivity and Born charges with their ground state (11 atoms, 75 k-points, spin-polarised): 3.2 min on 16 vCPUs (Intel Xeon).", "Together these used 3.8 vCPU-hours."]}}